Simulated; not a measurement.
{"formula": "Ca2CrNbO6", "space_group": "Fm-3m", "property": "effective masses", "method": {"name": "r²SCAN+U without spin–orbit coupling or phonons, as the bare bands' conductivity masses, averaged over each edge's carriers at 300 K", "program": "The DFT code and BoltzTraP2 26.3.1", "known_error": "We have no test on magnets, whose masses depend strongly on the functional and the U."}, "notes": ["The distance to the next band is the least at one k-point, among the states within 0.1 eV of the edge.", "The masses are averaged over magnetic domains.", "The moments are held in their order, which a real crystal may have lost at 300 K. Another order, even of nearly the same energy, can halve or double a heavy mass.", "These masses can depend strongly on the U, and with the same U two codes differed by a quarter in one of our tests. Real carriers in such a crystal may hop as small polarons, which are left out.", "The remaining notes are on the crystal's structure and ground state.", "In our tests on oxides, the gap in r²SCAN with a U missed measured ones by 0.5 eV on average, and was about as often too wide as too narrow.", "r²SCAN+U can choose the wrong magnetic order, or give one to a crystal that really has none."], "structure": {"cell": {"a": 7.784}, "sites": [["Ca", "8c", 0.25, 0.25, 0.25], ["Cr", "4a", 0, 0, 0], ["Nb", "4b", 0.5, 0.5, 0.5], ["O", "24e", 0.2486, 0, 0]], "relaxed_in": "r²SCAN+U (U = 1 eV on Cr)", "starting_structure": "a calculated one from the Alexandria database"}, "values": {"electron_mass_mₑ": 0.68, "electron_density_of_states_mass_mₑ": 1.7, "effective_density_of_conduction_states_at_300_K_per_cm3": 5.7e+19, "distance_to_the_next_conduction_band_of_its_spin_eV": 0.5, "hole_mass_mₑ": 2.3, "hole_density_of_states_mass_mₑ": 3.9, "effective_density_of_valence_states_at_300_K_per_cm3": 2e+20, "distance_to_the_next_valence_band_of_its_spin_eV": 0.33}, "ground_state": {"method": "r²SCAN+U", "program": "dft", "energy_above_hull_meV_per_atom": 82, "magnetic_order": "antiferromagnetic"}, "notes_on_the_results": {"notes": ["The magnetic cell is twice as large as the crystal's primitive cell. That folds the bands, so the next band can be the same one, brought from another wavevector.", "The remaining notes are on the crystal's structure and ground state.", "The crystal lies 82 meV per atom above another structure of this formula, one from our own calculations in space group P2_1/c."]}, "run_times": {"this_property": ["r²SCAN+U single point with band energies, 6 runs (20 atoms, 150 k-points, spin-polarised): from 14 s (bands at 32 k-points) to 38 s (bands at 160 k-points) on 16 vCPUs (Intel Xeon), summing to 2.9 min.", "r²SCAN+U single point with band energies (20 atoms, 150 k-points, bands at 1 k-point, spin-polarised): 10 s on 4 vCPUs (AMD EPYC).", "BoltzTraP2, band interpolation and Boltzmann transport (20 atoms, 8 bands, 495 irreducible k-points): 10 s on 4 vCPUs (AMD EPYC).", "Together these used 48 vCPU-minutes."]}}